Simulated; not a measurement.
{"formula": "Be2GeSiAs4", "space_group": "I-4", "property": "point defect", "of": {"defect": "As vacancy"}, "method": {"name": "r²SCAN supercell at one k-point, searched from several starting structures in PBEsol, corrected for its size, and set against HSE06's band edges", "program": "VASP 6.6.1, with our DFT code for the band edges and the permittivity, and pydefect 0.10.1 for the correction", "known_error": "Seven anion vacancies' levels were 0.6 eV from measured ones on average; formation energies were 0.5 eV off for Schottky and Frenkel pairs, nearly all in halides, and a like calculation of neutral oxygen vacancies was 0.8 eV off."}, "notes": ["Charges from +3 to −1 were calculated, in a supercell of 48 atoms whose images lie 10.0 Å apart. There, at one mean-value k-point, away from Γ, VASP relaxed twelve defect structures with PBEsol, and then, with r²SCAN, the best at each charge that the defect held. A relaxation stops, often at its first step in the second functional, once it is predicted to gain under 4 meV more in the first or 8 meV in the second, and that gain is counted. One that runs out of steps may have up to 50 meV left. The size correction (after Kumagai and Oba) uses a static permittivity of 11.3 to 11.6 by axis."], "values": {"host_band_gap_eV": 1.26, "stable_charges": [1, 0, -1], "transition_levels": [{"charges": "+1/0", "above_valence_band_eV": 0.3, "below_conduction_band_eV": 0.95}, {"charges": "0/-1", "above_valence_band_eV": 0.89, "below_conduction_band_eV": 0.37}], "formation_energy_with_fermi_level_at_valence_band_top_eV": {"+1": 2.28, "0": 2.58, "-1": 3.47}, "formation_energy_with_fermi_level_in_mid_gap_eV": 2.58, "growth_for_these_energies": {"favours_the_defect": "most", "chemical_potentials_from_elements_at_0_K_eV": {"As": -0.49}, "in_equilibrium_with": ["elemental Be", "elemental Ge", "solid BeGeAs₂ from the Materials Project"]}, "opposite_growth": {"chemical_potentials_from_elements_at_0_K_eV": {"As": 0.0}, "in_equilibrium_with": ["elemental As"], "adds_to_formation_energy_eV": 0.49}, "unpaired_electrons": {"+1": 0, "0": 1, "-1": 0}, "capture_of_a_carrier": {"charge_before": -1, "captures": "hole", "zero_phonon_line_eV": 0.89, "relaxation_energy_eV": 0.18, "mean_phonon_energy_meV": 29, "huang_rhys_factor": 6.2, "classical_barrier_to_nonradiative_capture_eV": 0.7, "emission_peak_if_radiative_eV": 0.71, "emission_width_at_300_K_eV": 0.24}}, "structure": {"cell": {"a": 5.367, "c": 10.745}, "sites": [["Be", "2a", 0, 0, 0], ["Be", "2c", 0, 0.5, 0.25], ["Ge", "2b", 0, 0, 0.5], ["Si", "2d", 0, 0.5, 0.75], ["As", "8g", 0.2274, 0.2441, 0.1273]], "relaxed_in": "r²SCAN", "starting_structure": "a calculated one from the Open Quantum Materials Database"}, "ground_state": {"method": "r²SCAN", "program": "our DFT code", "energy_above_hull_meV_per_atom": 0, "magnetic_order": "none"}, "notes_on_the_results": {"notes": ["Aligned by the mean electrostatic potential, HSE06's valence-band top lies 0.21 eV below r²SCAN's, and its conduction-band bottom 0.17 eV above r²SCAN's, whose gap is 0.87 eV with the supercell's settings. Unless it is said below, a deep level stays put while those edges move, so its depth changes by that edge's shift.", "At a charge of +1, its 2 nearest Be (at first 2.26 Å away) move about 0.4 Å outwards, its nearest Si (at first 2.37 Å away) moves about 0.1 Å inwards, and its nearest Ge (at first 2.43 Å away) moves about 0.3 Å inwards. At a charge of 0, with one unpaired electron and 50% of the atoms' spin on one Si and one Ge, its 2 nearest Be (at first 2.26 Å away) move about 0.35 Å outwards, its nearest Si (at first 2.37 Å away) moves about 0.15 Å inwards, and its nearest Ge (at first 2.43 Å away) moves about 0.4 Å inwards. At a charge of −1, its 2 nearest Be (at first 2.26 Å away) move about 0.25 Å outwards, its nearest Si (at first 2.37 Å away) moves about 0.3 Å inwards, and its nearest Ge (at first 2.43 Å away) moves about 0.4 Å inwards.", "At a charge of −1 the defect can capture a hole from the valence-band top, which frees 0.89 eV. The atoms then move, by 2.5 amu^½ Å in mass-weighted distance, and give 0.18 eV to phonons, so the emission peaks at 0.71 eV. By the forces that set off that motion, the phonons' mean energy is 29 meV, and so the Huang–Rhys factor is 6.2. That makes the band 0.17 eV wide at half its height in the cold, and 0.24 eV at 300 K. The two states' parabolas cross 0.70 eV up, which is the classical barrier to capture without light. Any error in HSE06's gap passes into these energies. Stiff modes rule the phonons' mean energy, so the Huang–Rhys factor is a lower bound. In our tests in GaN, this method's emission peaks were 0.15 to 0.9 eV too low.", "The remaining notes are on the crystal's structure and ground state.", "At its size, the gap in r²SCAN is typically 20 to 40% too narrow, by our tests, and can be under half the real one."]}, "run_times": {"this_property": ["Our DFT code, r²SCAN single point (8 atoms, 75 k-points): 5 s on 4 vCPUs (AMD EPYC).", "Our DFT code, HSE06 single point with band energies (8 atoms, 5×5×5 k-mesh, bands at 2 k-points): 59 s on 16 vCPUs (AMD EPYC).", "Our DFT code, r²SCAN single point with band energies (8 atoms, 128 k-points, bands at 4 k-points): 10 s on 4 vCPUs (AMD EPYC).", "Our DFT code, r²SCAN DFPT Γ-point phonons, permittivity and Born charges with their ground state (8 atoms, 128 k-points, 432-point k-mesh for the density and further k-points of its own for the field's response): 75 s on 16 vCPUs (AMD EPYC).", "pydefect, finite-size charge corrections, 12 runs: 2 to 3 s each on 4 vCPUs (Intel Xeon), summing to 25 s.", "Its runs, timed or not, include those on the perfect crystal, and any on an element, but not those behind its hull of competing phases."]}}